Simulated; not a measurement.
{"formula": "BaCd2As2", "space_group": "P-3m1", "property": "point defect", "of": {"defect": "Cd on As's site"}, "method": {"name": "HSE06 supercell at one k-point, with the atoms held where r²SCAN+rVV10 left them after a search in PBEsol, and corrected for its size", "program": "VASP 6.6.1, with our DFT code for the band gap and the permittivities, and pydefect 0.10.1 for the correction"}, "notes": ["Charges from +3 to −3 were calculated, in a supercell of 50 atoms whose images lie 11.0 Å apart. There, at one mean-value k-point, away from Γ, VASP relaxed 24 defect structures with PBEsol, and then, with r²SCAN+rVV10, the best at each charge that the defect held. A relaxation stops, often at its first step in the second functional, once it is predicted to gain under 4 meV more in the first or 8 meV in the second, and that gain is counted. One that runs out of steps may have up to 50 meV left. The size correction (after Kumagai and Oba) uses a static permittivity of 19 to 23 by axis."], "caution": "Some of these results are doubtful; see the notes after them.", "values": {"host_band_gap_eV": 0.98, "stable_charges": [3, 2, 1, 0, -1], "further_charges_may_be_stable": true, "transition_levels": [{"charges": "+3/+2", "above_valence_band_eV": 0.1, "below_conduction_band_eV": 0.88}, {"charges": "+2/+1", "above_valence_band_eV": 0.33, "below_conduction_band_eV": 0.65}, {"charges": "+1/0", "above_valence_band_eV": 0.52, "below_conduction_band_eV": 0.46}, {"charges": "0/-1", "above_valence_band_eV": 0.87, "below_conduction_band_eV": 0.11}]}, "structure": {"cell": {"a": 4.521, "c": 7.688}, "sites": [["Ba", "1a", 0, 0, 0], ["Cd", "2d", "1/3", "2/3", 0.3708], ["As", "2d", "1/3", "2/3", 0.7367]], "relaxed_in": "r²SCAN+rVV10", "starting_structure": "a calculated one from the Materials Project"}, "ground_state": {"method": "r²SCAN+rVV10", "program": "our DFT code", "energy_above_hull_meV_per_atom": 0, "magnetic_order": "none"}, "notes_on_the_results": {"notes": ["VASP then ran HSE06 on seven of the defect's structures and on the perfect cell, with the atoms held. Those are the states that were stable in r²SCAN or might become so, and the hybrid hasn't tested any other charge. The valence-band top is the perfect cell's highest level, moved by r²SCAN's step from its k-point to the true top, and the gap of 1.0 eV is HSE06's by our DFT code.", "As the Fermi level rises through the gap, the defect's charge goes from +3 to +2, then +1, then 0, then −1. (+3/+2) lies 0.10 eV above the valence-band top and 0.88 eV below the conduction-band bottom. (+2/+1) lies 0.33 eV above the valence-band top and 0.65 eV below the conduction-band bottom. (+1/0) lies 0.52 eV above the valence-band top and 0.46 eV below the conduction-band bottom. (0/−1) lies 0.87 eV above the valence-band top and 0.11 eV below the conduction-band bottom.", "Counting from the valence-band top, the study from r²SCAN+rVV10's energies, in the same gap, has (+3/+2) at 0.01 eV; (+2/+1) at 0.26 eV; (+1/0) at 0.49 eV; (0/−1) at 0.76 eV. Not all of that study's levels are settled.", "At a charge of −1, it has 4 Cd at 2.72 to 2.82 Å and 3 Ba at 3.35 to 3.38 Å, where As had 4 Cd at 2.74 to 2.81 Å and 3 Ba at 3.30 Å. At a charge of 0, with three unpaired electrons, it has 4 Cd at 2.80 to 2.83 Å and 3 Ba at 3.37 Å, where As had 4 Cd at 2.74 to 2.81 Å and 3 Ba at 3.30 Å. At a charge of +1, it has 4 Cd at 2.76 to 2.95 Å and 3 Ba at 3.43 to 3.55 Å, where As had 4 Cd at 2.74 to 2.81 Å and 3 Ba at 3.30 Å. At a charge of +2, with one unpaired electron and 31% of the atoms' spin on one Cd and one As, it has 4 Cd at 2.83 to 2.98 Å and 3 Ba at 3.52 to 3.59 Å, where As had 4 Cd at 2.74 to 2.81 Å and 3 Ba at 3.30 Å, and lies 0.3 Å off the site. At a charge of +3, it has 4 Cd at 2.85 to 3.02 Å and 3 Ba at 3.69 to 3.71 Å, where As had 4 Cd at 2.74 to 2.81 Å and 3 Ba at 3.30 Å, and lies 0.4 Å off the site.", "That near the valence-band top, and at so high a charge, (+3/+2) may not lie in the gap at all, given the error of the correction for the cell's size. Not every starting structure settled in the search for a distortion that traps a hole at a charge of −3, so a lower state at a charge of −2 may have been missed.", "No charge more positive than +3 was calculated, though it may reach one, so a level may be missing. Each charge's spin was chosen at a k-point that splits degenerate levels, and in PBEsol unless another came close there, so a higher one may be the true one. Only the nearest neighbours are listed, so longer bonds may be left out.", "In r²SCAN another spin lay about as low at a charge of +1, 0 and −1. The hybrid wasn't run with that spin, so such a charge may be more stable than it seems here.", "The charges +2 and +1 are stable by 0.12 eV at most, which is within this method's error, so they may not all be stable. The level (0/−1) lies so near the conduction-band bottom that the charge −1 may not be stable.", "The remaining notes are on the crystal's structure and ground state.", "Learned potentials relaxed some other structures of this formula and put them higher, and DFT didn't calculate them, so one may still be lower.", "At its size, the gap in r²SCAN+rVV10 is typically 20 to 40% too narrow, by our tests, and can be under half the real one."], "on_the_method": {"known_error": "This sort of defect wasn't checked systematically, but donors' levels deeper than 0.1 eV were 0.3 eV from measured ones on average, and anion vacancies' 0.5 eV."}}, "run_times": {"this_property": ["Our DFT code, r²SCAN single point, 2 runs (5 atoms): 4 s (75 k-points) and 6 s (320 k-points) on 4 vCPUs (AMD EPYC).", "Our DFT code, r²SCAN single point with band energies, 5 runs (5 atoms, 196 k-points): from 5 s (bands at 6 k-points) to 11 s (bands at 118 k-points) on 4 vCPUs (AMD EPYC), summing to 35 s.", "Our DFT code, HSE06 single point with band energies (5 atoms, 144 k-points, bands at 1 k-point): 22 s on 16 vCPUs (AMD EPYC).", "Our DFT code, r²SCAN single point with band energies (5 atoms, 196 k-points, bands at 4 k-points): 13 s on 4 vCPUs (Intel Xeon).", "Our DFT code, r²SCAN DFPT Γ-point phonons, permittivity and Born charges with their ground state (5 atoms, 320 k-points, 845-point k-mesh for the density and further k-points of its own for the field's response): 42 s on 16 vCPUs (AMD EPYC).", "pydefect, finite-size charge corrections, 34 runs: 2 to 3 s each on 4 vCPUs, summing to 81 s.", "Its runs, timed or not, include those on the perfect crystal, and the semilocal search for the defect's structures."]}}